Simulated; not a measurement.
{"formula": "Fe5Si3", "space_group": "Im-3m", "property": "plasma frequency and Fermi velocity", "method": {"name": "r²SCAN", "program": "The DFT code and BoltzTraP2 26.3.1", "known_error": "In our tests on 28 metals, its plasma frequencies missed the measured ones by 13% in the median and were mostly too high, most of all in the magnets Fe and FeSn, at 1.7 and 2.6 times the measured."}, "notes": ["BoltzTraP2 interpolated the bands from 104 irreducible k-points. The sums over the Fermi surface are at 300 K, without spin–orbit coupling. The plasma frequency is Drude's, unscreened. All electrons are taken to have one mean free path λ, which isn't calculated. Correlations that make electrons heavier are left out.", "These are the figures of the magnetic order that is given, and can change much with that order.", "The remaining notes are on the crystal's structure and ground state.", "r²SCAN puts the magnetic metals Cr, Fe and Co too low in energy beside many of their compounds, so one that has been made can seem unstable, most of all where that element is among its competing phases.", "r²SCAN can give a metal moments that are too large, or that the real one lacks, and can choose the wrong order."], "caution": "The crystal's structure or ground state is in some doubt; see the notes after the results.", "values": {"plasma_frequency_eV": 1.86, "rms_fermi_velocity_1e5_m_per_s": 1.74, "resistivity_times_mean_free_path_1e-16_ohm_m2": 28.1, "spin_polarisation_of_current_percent": 100}, "structure": {"cell": {"a": 5.493}, "sites": [["Fe", "2a", 0, 0, 0], ["Fe", "8c", 0.25, 0.25, 0.25], ["Si", "6b", 0, 0.5, 0.5]], "relaxed_in": "r²SCAN", "starting_structure": "a calculated one from the Alexandria database"}, "ground_state": {"method": "r²SCAN", "program": "dft", "energy_above_hull_meV_per_atom": 44, "magnetic_order": "ferromagnetic"}, "notes_on_the_results": {"notes": ["The mean plasma frequency is 1.86 eV for the majority spin and 0.00 eV for the minority spin, which add in squares. In these sums the two spins have 0.45 and 0.00 states per eV and atom. With one relaxation time, the current's spin polarisation is 100%, in favour of the majority spin.", "The remaining notes are on the crystal's structure and ground state.", "Another structure of this formula, a measured one (COD 9009219) in space group P6_3/mcm, lies 37 meV per atom below the crystal."]}, "run_times": {"this_property": ["r²SCAN single point with band energies (8 atoms, 12×12×12 k-mesh, bands at 47 k-points, spin-polarised): 17 s on 4 vCPUs (AMD EPYC).", "r²SCAN single point with band energies, 2 runs (8 atoms, 12×12×12 k-mesh, spin-polarised): 8 s (bands at 104 k-points) and 15 s (bands at 320 k-points) on 16 vCPUs (AMD EPYC).", "BoltzTraP2, band interpolation and Boltzmann transport, 2 runs (8 atoms, 9 bands): 6 s (47 irreducible k-points) and 6 s (104 irreducible k-points) on 4 vCPUs (Intel Xeon).", "Together these used 8.1 vCPU-minutes."]}}